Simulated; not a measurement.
{"formula": "Sr2Au4Zn5", "space_group": "Fmmm", "property": "orbital make-up of the electronic states", "method": {"name": "r²SCAN, with Löwdin's projections of the states", "program": "our DFT code", "known_error": "In our tests on 61 crystals, our DFT code and VASP agreed within 0.05 eV on a centre and 1 point on a share nine times in ten, but another choice of orbitals often changes a share by 10 to 60% of itself, and typically moves a centre by 0.1 eV, or by 0.3 for an early metal's d and 0.7 for a metal's p."}, "notes": ["Our DFT code projects the states on free atoms' orbitals, made orthogonal by Löwdin's method, and our own script averages over energy, so counts and shares are approximate.", "A shell's centre is the mean energy of the middle 80% of its filled states, over all its element's atoms, and its marks are the means around their 10% and 90% points. Its count includes its share of the bonds, so a formally empty shell has one too.", "In our tests against measurement (in arXiv:1505.05245 and arXiv:2007.11150), r²SCAN put the d states of Zn and Cd 1.6 to 3.2 eV too high.", "Energies are from the Fermi level, and states are counted down to −12 eV, or −17 for Zn 3d. A shell may have gaps between its marks, so its centre is a mean and needn't be a level. Weight in a distant band can pull a mark far out, and the centre too.", "Densities of states are of both spins, and are converged to about 5%, except beside narrow peaks and in dips. Those at the Fermi level are averaged over about 0.1 eV, so beside a steep edge they take in its tail.", "The empty d shell of Sr is projected on for the shares, and not for the counts.", "The d shell of Sr is wide enough to take in part of the neighbours' states, so its weight at the Fermi level can be too high.", "These states are calculated without spin–orbit coupling, which would split Au 5d."], "caution": "Some of these results are doubtful; see the notes after them.", "values": {"filled_shells": {"Au 5d": {"electrons_per_atom": 9.8, "centre_eV": -4.87, "lower_mark_eV": -6.4, "upper_mark_eV": -3.8}, "Zn 3d": {"electrons_per_atom": 10.0, "centre_eV": -7.59, "lower_mark_eV": -8.0, "upper_mark_eV": -6.8}}, "states_at_the_fermi_level_per_eV_per_atom": 0.43, "mean_states_per_eV_per_atom_in_ranges_from_the_fermi_level": {"−1.5 to 0 eV": 0.3, "−0.3 to 0 eV": 0.37, "0 to 0.3 eV": 0.43, "0 to 1.5 eV": 0.34}, "shares_at_the_fermi_level_percent": {"Sr 4d": 29, "Au 5d": 5, "Zn 3d": 1, "the rest": 65}, "states_at_the_fermi_level_per_eV_per_atom_of_its_element": {"Sr 4d": 0.69, "Au 5d": 0.055, "Zn 3d": 0.007}}, "structure": {"cell": {"a": 5.64, "b": 9.938, "c": 16.239}, "sites": [["Sr", "8i", 0, 0, 0.3554], ["Au", "16m", 0, 0.1576, 0.1287], ["Zn", "4a", 0, 0, 0], ["Zn", "8e", 0.25, 0.25, 0], ["Zn", "8f", 0.25, 0.25, 0.25]], "relaxed_in": "r²SCAN", "starting_structure": "a calculated one from the Alexandria database"}, "ground_state": {"method": "r²SCAN", "program": "our DFT code", "energy_above_hull_meV_per_atom": 28, "magnetic_order": "none"}, "notes_on_the_results": {"notes": ["Within 1.5 eV of the Fermi level the density of states, per eV and atom and averaged over about 0.1 eV, is highest (0.45) at +0.05 eV. Within 1.5 eV of the Fermi level it is lowest (0.18) at −1.20 eV.", "The rest of the states lies in shells that aren't named, such as most elements' outer s, or in no orbital, as between the atoms. At the Fermi level it is so large that the named shells are a poor description. Most metals' empty p shells aren't projected on, so their neighbours' counts and shares take in part of that weight."]}, "run_times": {"this_property": ["Our DFT code, r²SCAN single point with density of states, 2 runs (11 atoms, 8×8×8 k-mesh, 14×14×14 k-mesh for the density of states): 50 to 51 s each on 16 vCPUs (AMD EPYC).", "Of these, the runs added for the analysis of the shells (methods run: r²SCAN) used 13 vCPU-minutes.", "Of these, the runs added for the analysis of the Fermi level (methods run: r²SCAN) used 14 vCPU-minutes.", "A calculation may also rest on runs that weren't added for it."]}}